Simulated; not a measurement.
{"formula": "Rb2NaMnF6", "space_group": "I4/mmm", "property": "lattice thermal conductivity", "of": {"temperature_K": 600}, "method": {"name": "the phonons' Boltzmann equation with three-phonon, four-phonon and isotope scattering but none by spins, and wave-like tunnelling between branches, on forces from r²SCAN+U", "program": "The DFT code, phono3py 4.13 and FourPhonon 1.3, with our own scripts for the force constants", "known_error": "In our tests near 300 K, some in PBEsol, crystals that were too anharmonic for this method or had imaginary modes came out at 0.3 to 4 times the measured value."}, "notes": ["The forces are those of the ferromagnetic state that was calculated, at 0 K. Heat that the spins carry is left out, and so is their scattering of phonons. That scattering would lower the lattice's part, above all where the spins are disordered. In our test at 300 K, MnF₂, MnO and MnTe, and NiO and Fe₂O₃ with a U, came out at 0.7 to 1.4 times their measured conductivities, but Cr₂O₃ at 3.4 times.", "An element's sites are numbered in the order in which the structure lists them.", "Wavevectors q are in the reciprocal axes of the conventional cell.", "The remaining notes are on the crystal's structure and ground state.", "In our tests on five chlorides and bromides, the gap in r²SCAN with a U was up to 1.5 eV too narrow. We have tested no fluoride, whose gap may be several eV too narrow.", "r²SCAN+U can choose the wrong magnetic order, or give one to a crystal that really has none."], "caution": "Some of these results are doubtful; see the notes after them.", "values": {"conductivity_W_per_m_K": null}, "structure": {"cell": {"a": 5.879, "c": 8.704}, "sites": [["Rb", "4d", 0, 0.5, 0.25], ["Na", "2a", 0, 0, 0], ["Mn", "2b", 0, 0, 0.5], ["F", "4e", 0, 0, 0.2587], ["F", "8h", 0.2747, 0.2747, 0]], "relaxed_in": "r²SCAN+U (U = 1.7 eV on Mn)", "starting_structure": "a measured one from the Crystallography Open Database"}, "ground_state": {"method": "r²SCAN+U", "program": "dft", "energy_above_hull_meV_per_atom": 0, "magnetic_order": "ferromagnetic", "kind_of_order_is_decided_in_this_method": false}, "notes_on_the_results": {"notes": ["The conductivity isn't settled, since in displacements as large as thermal motion's at 600 K the cubic forces are 30.3% of the harmonic ones, and we trust force constants of the lattice at rest only up to 30%. The fitted force constants give no imaginary phonon.", "Its phonons' widths are on average 14.6% of their frequencies, where we trust this perturbation theory only up to 8%. Without four-phonon scattering, whose calculated rates are unsure once they are so high, the mean width would be 7.3%. The solution itself came to 0.90 W/(m K), as a mean over directions. That and the figures below may be far off, and count as no values. In our tests, crystals that were too anharmonic mostly came out at 0.4 to 0.9 times their measured conductivities, but CuI at 4 times. The force constants were fitted to the forces in 82 randomly displaced supercells, with Born charges found by perturbation theory with PBEsol+U, on the crystal as relaxed in that, with a U of 3.9 eV on Mn.", "By direction, the solution came to 0.89 W/(m K) in the plane of a and b, and 0.93 along c.", "The heat capacity is 2.67 MJ/(m³ K). In displacements as large as classical thermal motion's, the cubic forces are 30% of the harmonic ones. The strongest bonds set that figure, which says little of a loosely held atom. Over all the modes, most of which carry little heat, the phonons' widths are on average 14.6% of their frequencies, and would be 7.3% without four-phonon scattering. Four-phonon collisions make 28% of the scattering of those that carry the heat.", "Half of the heat is carried by phonons below 53 cm⁻¹, and nine tenths below 242, in a spectrum that reaches 607 and whose widest gap runs from 429 to 529. Half is carried by free paths of over 5.1 nm, in modes that hold 1.0% of the heat capacity. Half is carried by phonons that are faster than 2.3 km/s, and half by those that live longer than 2.0 ps. These medians follow whichever modes still carry the heat, so more scattering can raise them.", "By frequency, in steps of 50 cm⁻¹ from zero, the shares of the heat are 43, 37, 6, 0, 4, 2, 2 and 3%, with 2% above 400. By branch, counted from the lowest at each wavevector, the first 6 carry 23, 25, 29, 1, 1 and 1%, and the other 24 together 20%.", "These are the 8 modes with the largest shares of the heat on this mesh of 810 wavevectors, each with its number of equivalent wavevectors, its frequency, speed and lifetime, and their joint share: branch 3 at q = (1/9, 0, 1/5), ×8, 44 cm⁻¹, 4.1 km/s, 3.9 ps, 5.2%; branch 3 at q = (1/9, 0, 0), ×4, 28 cm⁻¹, 4.3 km/s, 6.6 ps, 4.8%; branch 3 at q = (1/9, 1/9, 1/5), ×8, 51 cm⁻¹, 3.9 km/s, 3.0 ps, 3.1%; branch 2 at q = (1/9, 0, 0), ×4, 16 cm⁻¹, 2.5 km/s, 11 ps, 2.7%; branch 3 at q = (0, 0, 1/5), ×2, 35 cm⁻¹, 4.3 km/s, 5.1 ps, 2.4%; branch 3 at q = (2/9, 1/9, 1/5), ×16, 66 cm⁻¹, 3.3 km/s, 1.6 ps, 2.1%; branch 1 at q = (1/9, 0, 0), ×4, 16 cm⁻¹, 2.5 km/s, 8.3 ps, 2.0%; branch 2 at q = (1/9, 0, 1/5), ×8, 27 cm⁻¹, 2.5 km/s, 4.0 ps, 2.0%. The modes nearest Γ also stand for the longer waves that the mesh misses, so their shares, and those of the lowest frequencies, depend on the mesh. The four-phonon rates are sampled at random, so the lifetime and share of a mode that is scattered mostly that way can be far off.", "It would be 34% higher without four-phonon scattering, the same with one isotope of each element, and the same by relaxation times, which treat every collision as resisting the flow. Tunnelling between modes gives 35% of it, or 0.31 W/(m K), which is left out of the shares of the heat above. Our own correction for the longest sound waves, which phono3py's mesh samples poorly, gives 8% of the conductivity. In grains of 100 nm, whose walls scatter every phonon, it is 0.86 W/(m K), or 96% as much. That includes 0.31 W/(m K) of tunnelling, which was calculated again with the walls' scattering added to the modes' widths. Of the heat in those grains, tunnelling aside, half is carried below 56 cm⁻¹ and nine tenths below 266, and the lowest three branches carry 75%. With tunnelling, the conductivity within such a grain is 0.84 W/(m K) along a, 0.84 along b and 0.88 along c. Tunnelling isn't calculated again for the mean values without four-phonon scattering and with one isotope of each element, but is held at 0.31 W/(m K).", "By the fitted force constants, the lowest optical mode at Γ is 82 cm⁻¹, moving the atoms mostly perpendicular to c, with 100% of its kinetic energy on F (100% on F2); and the lowest mode of the waves that double the cell, at q = (1/2, 0, 1/2), is 67 cm⁻¹, with 71% of its kinetic energy on Rb, 18% on F (13% on F2) and 11% on Mn. A mode can be low because its atoms are heavy, so these shares needn't show which atom is held most loosely.", "At 600 K its phonons are strongly damped. Heat then also shifts their frequencies, which is left out, and can change the value by a third or more.", "A separate calculation of its harmonic spectrum, by frozen waves, found no imaginary mode at its own wavevectors.", "The remaining notes are on the crystal's structure and ground state.", "The magnetic order is undecided, since the lowest states are too close to rank with confidence.", "The gap depends on the order: in r²SCAN+U and on the same k-points, another state, with opposed spins and no net moment, has a gap that is 0.16 eV wider."]}, "run_times": {"this_property": ["Drawing of randomly displaced supercells: 1 s on 4 vCPUs (AMD EPYC).", "r²SCAN+U single point, 86 runs (spin-polarised): from 11 s (40 atoms, 9 k-points) to 36 s (50 atoms, 16 k-points) on 16 vCPUs (AMD EPYC), summing to 29 min.", "PBEsol+U single point, 4 runs (10 atoms, 75 k-points, spin-polarised): from 3 s to 9 s on 4 vCPUs, summing to 24 s.", "PBEsol+U search for the lowest filling of the orbitals, 2 runs (10 atoms, 16 k-points, spin-polarised, light settings): 2 to 3 s each on 4 vCPUs (Intel Xeon).", "PBEsol+U relaxation, 2 runs (10 atoms, spin-polarised): 12 s (75 k-points, 7 steps) and 12 s (245 k-points, 2 steps) on 4 vCPUs (Intel Xeon 6975P-C).", "PBEsol+U single point with band energies, 3 runs (10 atoms, 245 k-points, spin-polarised): from 7 s (bands at 17 k-points) to 14 s (bands at 61 k-points) on 4 vCPUs, summing to 32 s.", "PBEsol+U DFPT permittivity and Born charges with their ground state (10 atoms, 5×5×5 k-mesh, further k-points of its own for the field's response, spin-polarised): 17 s on 16 vCPUs (AMD EPYC).", "phono3py and FourPhonon, phonon Boltzmann transport with three-phonon scattering and randomly sampled four-phonon processes, after a fit of force constants to given forces (10 atoms, 810 three-phonon q-points): 2.1 min on 16 vCPUs (AMD EPYC).", "Together these used 8.3 vCPU-hours."]}}